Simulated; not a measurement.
{"formula": "Y5Fe", "space_group": "C2/m", "property": "relaxed structure and formation energy", "method": {"name": "r²SCAN", "program": "dft", "known_error": "On magnetic metals in our tests, it missed measured formation enthalpies by 0.08 eV per atom and volumes by 2% on average. Its competing phases and elements may have used any of our builds. Put on one zero, their energies agreed within 0.13 meV per atom in nine of ten, but about one magnetic run in fifty ended in another state."}, "notes": ["A learned potential took the relaxation's first steps, and DFT finished it. No distortion of lower symmetry was looked for, except any that an order of spins or orbitals brings, so the crystal may be unstable against one.", "The hull is built from a list of measured and predicted phases of these elements, in the same method. Most of those were relaxed by a learned potential and then loosely by DFT, which in a few left the potential's cell as it was.", "In our tests the cohesive energies of 22 transition metals missed by 0.4 eV per atom on average, and a compound carries its elements' errors in proportion.", "The states at the Fermi level are averaged over about 0.1 eV.", "A label such as Y1 counts that element's sites, in the structure's order.", "The formation energy is relative to hcp Y (ferromagnetic in r²SCAN, unlike the real metal; the moments lower that metal by about 40 meV per Y atom) and ferromagnetic bcc Fe.", "Our list of phases has no other structure of this formula, so none was compared.", "r²SCAN puts the magnetic metals Cr, Fe and Co too low in energy beside many of their compounds, so one that has been made can seem unstable, most of all where that element is among its competing phases. In our tests, the formation energies of CoSb, Co₂P, Zr₂Co, HfCo₂, FeGe, FeSi and Cr₃Si lay about 0.1 to 0.2 eV per atom above measured ones, but those of Pt's alloys with Cr or Fe (CrPt₃, FePt, FePt₃ and Fe₃Pt) lay about as far below.", "r²SCAN can give a metal moments that are too large, or that the real one lacks, and can choose the wrong order."], "structure": {"cell": {"a": 12.234, "b": 3.6, "c": 8.602, "beta": 111.66}, "sites": [["Y", "2a", 0, 0, 0], ["Y", "4i", 0.3305, 0, 0.206], ["Y", "4i", 0.3706, 0, 0.6303], ["Fe", "2c", 0, 0, 0.5]], "relaxed_in": "r²SCAN", "before_relaxation": {"source": "a calculated one from the Alexandria database", "space_group": "C2/m", "cell": {"a": 12.136, "b": 3.557, "c": 8.42, "beta": 111.43}, "sites": [["Y", "2a", 0, 0, 0], ["Y", "4i", 0.3346, 0, 0.215], ["Y", "4i", 0.3726, 0, 0.6259], ["Fe", "2c", 0, 0, 0.5]]}}, "values": {"formation_energy_eV_per_atom": 0.12, "energy_above_hull_meV_per_atom": 123, "cohesive_energy_eV_per_atom": 4.09, "band_gap_eV": 0.0, "states_at_fermi_level_per_eV_per_atom": 0.78, "unenhanced_sommerfeld_coefficient_mJ_per_K2_per_mol_of_atoms": 1.83, "density_g_per_cm3": 4.72, "volume_Å3_per_atom": 29.34, "magnetic_order": "antiferromagnetic", "kind_of_order_is_decided_in_this_method": true, "net_moment_μB_per_formula_unit": 0.0, "dimensions_of_bonding": 3, "is_polar": false, "nearest_neighbours_Å": {"Y–Fe": 2.88, "Y–Y": 3.4}, "neighbours": {"Y1": "12 Y at 3.48 to 3.77 Å", "Y2": "2 Fe at 3.17 Å and 11 Y at 3.40 to 3.81 Å", "Y3": "2 Fe at 2.88 Å (77° apart) and 10 Y at 3.40 to 3.72 Å", "Fe": "8 Y (4 at 2.88 and 4 at 3.17 Å)"}, "shortest_distances_of_other_pairs_Å": {"Fe–Fe": 3.6}, "lowest_mixture_of_other_formulas": [{"formula": "Y", "share_of_atoms": 0.79}, {"formula": "Y6Fe23", "space_group": "Fm-3m", "share_of_atoms": 0.21, "formation_energy_eV_per_atom": -0.017, "structure_is_from": "the Materials Project"}], "energy_above_that_mixture_meV_per_atom": 123}, "notes_on_the_results": {"notes": ["Against the structure on which the magnetic orders were first compared, the lowest one's relaxation shifts atoms by up to 0.04 Å."]}, "run_times": {"relaxation_and_ground_state": ["The learned potential PET-OMat, first guess at the structure, which DFT may not use (6 atoms): 9 s on 4 vCPUs (AMD EPYC).", "r²SCAN single point, 8 runs (6 atoms): from 5 s (180 k-points, light settings) to 38 s (240 k-points, spin-polarised, light settings) on 4 vCPUs, summing to 3.2 min.", "r²SCAN single point, 11 runs (spin-polarised): from 13 s (6 atoms, 288 k-points, light settings) to 5.6 min (24 atoms, 60 k-points, light settings) on 16 vCPUs, summing to 16 min.", "r²SCAN relaxation, 4 runs (spin-polarised): from 21 s (6 atoms, 270 k-points, 6 steps) to 2.0 min (12 atoms, 300 k-points, 5 steps) on 16 vCPUs, summing to 3.6 min.", "r²SCAN single point with band energies (12 atoms, 300 k-points, bands at 236 k-points, spin-polarised): 78 s on 16 vCPUs (Intel Xeon).", "Together these used 5.8 vCPU-hours."]}}